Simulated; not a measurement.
{"formula": "MgHg3S4", "space_group": "P-43m", "property": "point defect", "of": {"defect": "Al on Mg's site"}, "method": {"name": "r²SCAN+rVV10 supercell at one k-point, searched from several starting structures in PBEsol, corrected for its size, and set against HSE06's band edges", "program": "VASP 6.6.1, with our DFT code for the band edges and the permittivity, and pydefect 0.10.1 for the correction"}, "notes": ["Charges from +1 to −1 were calculated, in a supercell of 48 atoms whose images lie 10.1 Å apart. There, at one mean-value k-point, away from Γ, VASP relaxed nine defect structures with PBEsol, and then, with r²SCAN+rVV10, the best at each charge that the defect held. A relaxation stops, often at its first step in the second functional, once it is predicted to gain under 4 meV more in the first or 8 meV in the second, and that gain is counted. One that runs out of steps may have up to 50 meV left. The size correction (after Kumagai and Oba) uses a static permittivity of 16.6.", "Only the nearest neighbours are listed, so longer bonds may be left out.", "The remaining notes are on the crystal's structure and ground state.", "Without spin–orbit coupling, a narrow gap in r²SCAN+rVV10 of a compound of Sb, Te, Hg or Tl can be too wide as well as too narrow."], "caution": "Some of these results are doubtful; see the notes after them.", "structure": {"cell": {"a": 5.83}, "sites": [["Mg", "1a", 0, 0, 0], ["Hg", "3c", 0, 0.5, 0.5], ["S", "4e", 0.2422, 0.2422, 0.2422]], "relaxed_in": "r²SCAN+rVV10", "starting_structure": "a calculated one from the Alexandria database"}, "values": {"host_band_gap_eV": 1.37, "stable_charges": [1, 0], "further_charges_may_be_stable": true, "transition_levels": [{"charges": "+1/0", "above_valence_band_eV": 1.36, "below_conduction_band_eV": 0.01, "kind": "shallow donor"}], "formation_energy_with_fermi_level_at_valence_band_top_eV": {"+1": -1.32, "0": 0.04}, "formation_energy_with_fermi_level_in_mid_gap_eV": -0.63, "growth_for_these_energies": {"favours_the_defect": "most", "chemical_potentials_from_elements_at_0_K_eV": {"Al": -2.52, "Mg": -2.92}, "in_equilibrium_with": ["the phases into which the crystal would decompose, in its place", "elemental Hg", "solid HgS from the Materials Project", "solid MgS from the Materials Project", "solid MgAl₂S₄ from the Materials Project"]}}, "ground_state": {"method": "r²SCAN+rVV10", "program": "our DFT code", "energy_above_hull_meV_per_atom": 54, "magnetic_order": "none"}, "notes_on_the_results": {"notes": ["Aligned by the mean electrostatic potential, HSE06's valence-band top lies 0.35 eV below r²SCAN+rVV10's, and its conduction-band bottom 0.26 eV above r²SCAN+rVV10's, whose gap is 0.76 eV with the supercell's settings. These values leave out spin–orbit coupling, which narrows the ground state's gap by 0.03 eV. Unless it is said below, a deep level stays put while those edges move, so its depth changes by that edge's shift.", "The level (+1/0) is shallow: no deeper state of its electron was found by a search that began in PBEsol, and a hydrogen-like model with a calculated band mass of 0.12 free-electron masses binds it by under 0.01 eV.", "At a charge of +1, it has 4 S at 2.28 Å, where Mg had 4 S at 2.45 Å.", "These energies put the crystal 54 meV per atom above its competing phases of other formulas, so it is taken as level with them, which narrows the chemical potentials' range or fixes them.", "At a charge of −1 the extra electrons spread widely from each of the search's usual starting structures that settled in PBEsol, whose conduction band lies too low. So three distorted starting structures were relaxed again at a k-point where that band lies 0.31 eV higher. None gave a settled structure with those electrons localised in the gap. A DX centre isn't ruled out.", "With the Fermi level at the valence-band top, the formation energy is 3.92 eV at a charge of −1. By these runs that charge is never stable, and in a larger cell the defect may not keep it.", "With the Fermi level less than 1.32 eV above the valence-band top its energy is below zero, so it would form until it had pushed the Fermi level back. No growth is in equilibrium with so unstable a crystal. Its own atoms' chemical potentials are on average 0.05 eV higher than those that are used, and one element's may be many times that, which would shift the formation energies, but not the levels."], "on_the_method": {"known_error": "Twenty donors' levels were 0.15 eV from measured ones on average, but the seven deeper than 0.1 eV were 0.4 off and the worst 1.4; formation energies were 0.5 eV off for Schottky and Frenkel pairs, nearly all in halides, and a like calculation of neutral oxygen vacancies was 0.8 eV off."}}, "run_times": {"this_property": ["Our DFT code, r²SCAN single point, 2 runs (8 atoms): 7 s (54 k-points) and 13 s (256 k-points) on 4 vCPUs (Intel Xeon).", "Our DFT code, r²SCAN single point with band energies, 2 runs (8 atoms, 108 k-points): 5 s (bands at 3 k-points) and 9 s (bands at 51 k-points) on 4 vCPUs.", "Our DFT code, HSE06 single point (8 atoms, 5×5×5 k-mesh): 22 s on 16 vCPUs (AMD EPYC).", "Our DFT code, r²SCAN single point with band energies (8 atoms, 5×5×5 k-mesh, bands at 4 k-points): 6 s on 4 vCPUs (AMD EPYC).", "Our DFT code, r²SCAN DFPT Γ-point phonons, permittivity and Born charges with their ground state (8 atoms, 108 k-points, 9×9×9 k-mesh for the density and further k-points of its own for the field's response): 50 s on 16 vCPUs (AMD EPYC).", "pydefect, finite-size charge corrections, 9 runs: 2 to 3 s each on 4 vCPUs (Intel Xeon), summing to 23 s.", "Its runs, timed or not, include those on the perfect crystal, and any on an element, but not those behind its hull of competing phases."]}}